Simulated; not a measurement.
{"material": "amorphous Si₀.₇Zr₀.₃O₂ on GaN", "family": "amorphous insulators on GaN and silicon carbide", "design": {"channel": "GaN", "host": "Si", "guest": "Zr", "share": 0.3, "nitrogen": 0}, "what": "one cell of amorphous Si₀.₇Zr₀.₃O₂", "formula": "Zr11O74Si26", "method": "Quenched from the melt with the learned potential PET-MAD, which also gave the vibrations, and relaxed with its cell in r²SCAN (our DFT code). The gap with vibrations is from one snapshot, so its difference from the gap at rest is noisy. A gap is at Γ. It passes over one filled level for every 20 anions, and up to as many empty ones that are spread over fewer than ten atoms. The optical permittivity is from r²SCAN in VASP.", "check_against_measurements": {"summary": "Barriers for holes were compared with 18 photoemission values from three groups, mostly of simple oxides on GaN. A change of insulator within one group's values was 0.63 eV off, against 1.03 eV for predicting no change, but among the metal oxides alone it was hardly better than predicting no change. Barriers for electrons failed the same check (1.6 eV off, no better than no change), and oxynitrides, the interface's own dipole and the other properties are unchecked.", "properties": {"barrier for holes": {"bar": "missed, with an error in a change of 0.63 eV, where 0.5 was allowed and predicting no change gives 1.03", "least_change_taken_as_resolved": "0.65 eV"}}, "failed": {"barrier for electrons": "an error in a change of 1.63 eV, against a bar of 0.50 and 1.60 for predicting no change"}}, "known_limit": "Against 12 measured cases on GaN and SiC, ten of this method's conduction edges were within about 0.8 eV, as often high as low. MgO's was about 3 eV too low, and that of an oxide of Al and Ti 1.5 eV too high. So a change in the barrier for electrons between insulators was no better than predicting none.", "caveats": ["By our own rule, a cell is partly crystallised if its cations' strongest Bragg peak is over half a perfect crystal's. Glassy ones have 0.15 to 0.4 of it, and some lie between.", "The hybrid's gaps of these glasses can miss those of real films by about 2 eV either way. Silica's is 9.9 eV against a measured 8.9 (Afanas'ev and Stesmans, 2000), and MgO's barriers on GaN are 2.3 eV for holes and 0.1 for electrons, against a measured 1.2 and 2.8 (Supardan and colleagues, 2019)."], "quench_ps": 13.8, "partly_crystallised": false, "density_g_cm3": 3.156, "optical_permittivity_zz": 2.754, "gap_ev": {"r2scan": 5.131, "hse06": 6.315, "dielectric_dependent_pbe0": 8.211, "dielectric_dependent_pbe0_with_vibrations": 7.758}, "cations": {"Si": {"anions_around": 4.0, "median_bond_angstrom": 1.624}, "Zr": {"anions_around": 6.091, "median_bond_angstrom": 2.104}}, "largest_force_left_ev_angstrom": 0.047, "structure_from_learned_potential": {"lattice_angstrom": [[11.559, 0.0, 0.0], [0.0, 11.559, 0.0], [0.0, 0.0, 11.559]], "sites_fractional": [["Zr", 0.9217, 0.7002, 0.1783], ["O", 0.8175, 0.0829, 0.2386], ["O", 0.0353, 0.9119, 0.4883], ["Si", 0.699, 0.1424, 0.2842], ["Si", 0.3701, 0.308, 0.8334], ["Zr", 0.9331, 0.9509, 0.3507], ["O", 0.0803, 0.1463, 0.9555], ["Si", 0.8726, 0.4869, 0.3625], ["Si", 0.1492, 0.7885, 0.033], ["O", 0.1514, 0.3128, 0.5762], ["Si", 0.5384, 0.3174, 0.2174], ["O", 0.2249, 0.7593, 0.9172], ["O", 0.3304, 0.3716, 0.7127], ["Si", 0.7776, 0.8669, 0.0569], ["Si", 0.3024, 0.5544, 0.4057], ["Si", 0.2816, 0.3646, 0.5815], ["O", 0.5985, 0.2401, 0.557], ["O", 0.038, 0.7086, 0.0481], ["Si", 0.5269, 0.7882, 0.7027], ["O", 0.0632, 0.2873, 0.7803], ["O", 0.0307, 0.8309, 0.7052], ["O", 0.8769, 0.8757, 0.1553], ["O", 0.5136, 0.6606, 0.1249], ["Si", 0.1914, 0.147, 0.2284], ["O", 0.9269, 0.2677, 0.6004], ["O", 0.6207, 0.7917, 0.8085], ["Si", 0.9209, 0.3928, 0.0205], ["O", 0.433, 0.6094, 0.4204], ["O", 0.1103, 0.9236, 0.0215], ["O", 0.3547, 0.2737, 0.5064], ["O", 0.4035, 0.9586, 0.204], ["O", 0.7895, 0.4686, 0.7091], ["O", 0.8347, 0.487, 0.502], ["O", 0.4151, 0.6391, 0.8998], ["Zr", 0.6133, 0.6196, 0.2731], ["Zr", 0.4512, 0.5193, 0.021], ["O", 0.4668, 0.0799, 0.6249], ["O", 0.5744, 0.481, 0.5422], ["O", 0.2621, 0.0275, 0.8857], ["O", 0.307, 0.4508, 0.314], ["Si", 0.0381, 0.3334, 0.6527], ["O", 0.6181, 0.0657, 0.3693], ["O", 0.8446, 0.3556, 0.9083], ["O", 0.0416, 0.7988, 0.2824], ["Zr", 0.6168, 0.88, 0.4301], ["Si", 0.8191, 0.6189, 0.9414], ["O", 0.6334, 0.6834, 0.4573], ["O", 0.7947, 0.9178, 0.9281], ["O", 0.1861, 0.2881, 0.2133], ["O", 0.4206, 0.856, 0.9799], ["Si", 0.172, 0.0452, 0.991], ["O", 0.6543, 0.3124, 0.7969], ["O", 0.4541, 0.3907, 0.9078], ["Si", 0.3418, 0.9732, 0.3259], ["O", 0.6539, 0.9084, 0.1008], ["O", 0.711, 0.5347, 0.9011], ["Zr", 0.4701, 0.1568, 0.4666], ["O", 0.0093, 0.4716, 0.6539], ["O", 0.9884, 0.0536, 0.6573], ["O", 0.2438, 0.8778, 0.3499], ["O", 0.2841, 0.1051, 0.3282], ["O", 0.7344, 0.4765, 0.3237], ["O", 0.5417, 0.3173, 0.3593], ["Si", 0.3627, 0.7668, 0.8935], ["O", 0.4279, 0.1829, 0.8027], ["O", 0.7517, 0.6867, 0.2315], ["O", 0.8087, 0.8603, 0.7155], ["O", 0.622, 0.208, 0.1837], ["O", 0.9541, 0.3739, 0.3592], ["Si", 0.8849, 0.5281, 0.6271], ["Si", 0.9093, 0.7625, 0.7222], ["Si", 0.7432, 0.4124, 0.8292], ["Zr", 0.9272, 0.2281, 0.2791], ["O", 0.4329, 0.9788, 0.4309], ["O", 0.3046, 0.4687, 0.0935], ["Si", 0.1803, 0.7708, 0.2874], ["Zr", 0.5012, 0.8415, 0.1302], ["O", 0.2328, 0.0898, 0.109], ["Si", 0.8942, 0.1299, 0.5854], ["O", 0.76, 0.248, 0.3587], ["Si", 0.2965, 0.3755, 0.1975], ["O", 0.2271, 0.7662, 0.1525], ["O", 0.2523, 0.2879, 0.9089], ["O", 0.8929, 0.6666, 0.6205], ["Si", 0.7151, 0.9009, 0.8128], ["O", 0.0557, 0.3749, 0.9872], ["O", 0.5599, 0.4466, 0.1635], ["Si", 0.0671, 0.9423, 0.6212], ["O", 0.4967, 0.6626, 0.649], ["O", 0.2742, 0.4963, 0.5297], ["O", 0.2153, 0.654, 0.3588], ["O", 0.6364, 0.0141, 0.8012], ["O", 0.7878, 0.8884, 0.4054], ["O", 0.7665, 0.1179, 0.638], ["O", 0.5685, 0.8681, 0.5979], ["Zr", 0.6758, 0.3668, 0.4692], ["O", 0.895, 0.317, 0.1333], ["O", 0.5473, 0.7964, 0.2989], ["O", 0.9145, 0.1046, 0.4468], ["Si", 0.5337, 0.6114, 0.5241], ["Zr", 0.6123, 0.1616, 0.7168], ["Si", 0.114, 0.2747, 0.9082], ["O", 0.9456, 0.588, 0.3073], ["O", 0.0604, 0.1076, 0.2634], ["O", 0.8915, 0.5345, 0.0347], ["O", 0.3991, 0.8337, 0.7625], ["O", 0.4051, 0.2856, 0.1845], ["O", 0.8926, 0.6773, 0.8368], ["O", 0.2036, 0.9778, 0.6475], ["O", 0.784, 0.724, 0.0264], ["Zr", 0.3426, 0.0177, 0.7378]]}, "structure_after_r2scan": {"lattice_angstrom": [[11.425, -0.069, -0.029], [-0.069, 11.458, 0.147], [-0.029, 0.147, 11.728]], "sites_fractional": [["Zr", 0.9185, 0.7061, 0.1761], ["O", 0.8232, 0.0856, 0.2451], ["O", 0.0416, 0.9131, 0.4964], ["Si", 0.7024, 0.1429, 0.2872], ["Si", 0.3723, 0.3105, 0.8307], ["Zr", 0.9403, 0.9535, 0.3602], ["O", 0.0766, 0.1482, 0.9557], ["Si", 0.8733, 0.4939, 0.3676], ["Si", 0.1501, 0.7874, 0.0332], ["O", 0.1556, 0.3001, 0.59], ["Si", 0.5389, 0.3167, 0.2193], ["O", 0.2257, 0.7575, 0.92], ["O", 0.3405, 0.3763, 0.7086], ["Si", 0.774, 0.8677, 0.0459], ["Si", 0.2985, 0.5513, 0.4018], ["Si", 0.2842, 0.3612, 0.5826], ["O", 0.6037, 0.2334, 0.553], ["O", 0.0389, 0.7041, 0.0517], ["Si", 0.524, 0.7827, 0.698], ["O", 0.0475, 0.2954, 0.7847], ["O", 0.0337, 0.8331, 0.712], ["O", 0.876, 0.8773, 0.1403], ["O", 0.5074, 0.661, 0.1262], ["Si", 0.1906, 0.1451, 0.2295], ["O", 0.9244, 0.2703, 0.5996], ["O", 0.6207, 0.7817, 0.8014], ["Si", 0.9189, 0.3929, 0.0249], ["O", 0.4309, 0.6063, 0.4188], ["O", 0.1085, 0.922, 0.0188], ["O", 0.3567, 0.2738, 0.5063], ["O", 0.4064, 0.9628, 0.203], ["O", 0.8063, 0.4674, 0.7183], ["O", 0.8331, 0.4928, 0.5053], ["O", 0.4177, 0.6373, 0.8995], ["Zr", 0.6089, 0.6193, 0.2726], ["Zr", 0.4545, 0.5173, 0.0208], ["O", 0.4643, 0.0788, 0.6246], ["O", 0.572, 0.4757, 0.5431], ["O", 0.2622, 0.0321, 0.8902], ["O", 0.3065, 0.4509, 0.3098], ["Si", 0.0377, 0.3341, 0.6536], ["O", 0.6205, 0.0645, 0.3714], ["O", 0.8357, 0.3494, 0.921], ["O", 0.0409, 0.8057, 0.2796], ["Zr", 0.6175, 0.8768, 0.4286], ["Si", 0.8145, 0.6189, 0.9401], ["O", 0.6323, 0.6819, 0.4571], ["O", 0.7909, 0.9185, 0.9176], ["O", 0.1821, 0.2875, 0.2133], ["O", 0.4238, 0.8571, 0.9748], ["Si", 0.1694, 0.0471, 0.9917], ["O", 0.6553, 0.3122, 0.79], ["O", 0.4561, 0.389, 0.9098], ["Si", 0.3455, 0.9728, 0.3236], ["O", 0.6514, 0.9108, 0.092], ["O", 0.707, 0.5325, 0.8974], ["Zr", 0.4688, 0.1536, 0.4668], ["O", 0.0192, 0.4746, 0.6403], ["O", 0.9946, 0.0571, 0.6602], ["O", 0.2454, 0.8765, 0.3475], ["O", 0.288, 0.1055, 0.3267], ["O", 0.7343, 0.4791, 0.3275], ["O", 0.5417, 0.3169, 0.359], ["Si", 0.3645, 0.7652, 0.8928], ["O", 0.4295, 0.1846, 0.8018], ["O", 0.7474, 0.6862, 0.225], ["O", 0.8078, 0.8621, 0.7106], ["O", 0.6242, 0.2092, 0.1869], ["O", 0.9558, 0.3807, 0.3665], ["Si", 0.8912, 0.5305, 0.6268], ["Si", 0.9093, 0.7647, 0.7241], ["Si", 0.7447, 0.4103, 0.8313], ["Zr", 0.9321, 0.2335, 0.2878], ["O", 0.435, 0.9747, 0.4296], ["O", 0.3038, 0.4679, 0.0903], ["Si", 0.1795, 0.7718, 0.2841], ["Zr", 0.4983, 0.8431, 0.1283], ["O", 0.2268, 0.0892, 0.1113], ["Si", 0.8957, 0.13, 0.5893], ["O", 0.7625, 0.25, 0.3599], ["Si", 0.295, 0.376, 0.1963], ["O", 0.2294, 0.7691, 0.1522], ["O", 0.2488, 0.2915, 0.8986], ["O", 0.896, 0.6702, 0.6237], ["Si", 0.7104, 0.8975, 0.8047], ["O", 0.0543, 0.377, 0.9878], ["O", 0.5627, 0.4469, 0.1638], ["Si", 0.0724, 0.9447, 0.6273], ["O", 0.4901, 0.6581, 0.6437], ["O", 0.2667, 0.4908, 0.5235], ["O", 0.2109, 0.6518, 0.3549], ["O", 0.6221, 0.0055, 0.7956], ["O", 0.7908, 0.8854, 0.4029], ["O", 0.7688, 0.1116, 0.6451], ["O", 0.5686, 0.8653, 0.595], ["Zr", 0.6774, 0.3672, 0.4691], ["O", 0.899, 0.3217, 0.1423], ["O", 0.5478, 0.7964, 0.2958], ["O", 0.9151, 0.1054, 0.4536], ["Si", 0.5312, 0.6073, 0.5229], ["Zr", 0.6124, 0.1604, 0.7144], ["Si", 0.1087, 0.2788, 0.9068], ["O", 0.9447, 0.5984, 0.3115], ["O", 0.0607, 0.1042, 0.2727], ["O", 0.8872, 0.5345, 0.0336], ["O", 0.3985, 0.8289, 0.7611], ["O", 0.4039, 0.2851, 0.1861], ["O", 0.8919, 0.6802, 0.839], ["O", 0.2098, 0.9802, 0.6537], ["O", 0.7748, 0.723, 0.0205], ["Zr", 0.3476, 0.0182, 0.7469]]}, "run_times": ["r²SCAN and HSE06 on the channel's crystal in our DFT code (4 atoms): 11 s on 16 vCPUs (Intel Xeon).", "melt, quench and vibrations of the glass with PET-MAD, 6 runs (111 atoms): 1,100 to 2,789 s each on 4 vCPUs (AMD EPYC, Intel Xeon).", "r²SCAN relaxation of the glass in our DFT code, 6 runs (111 atoms): 137 to 367 s each on 16 vCPUs (AMD EPYC, Intel Xeon).", "levels of the glass in our DFT code, once with HSE06 and twice with dielectric-dependent PBE0, 6 runs (111 atoms): 236 to 490 s each on 16 vCPUs (AMD EPYC, Intel Xeon).", "melt and quench of the insulator on the channel with PET-MAD, 10 runs (297 atoms): 1,369 to 2,384 s each on 16 vCPUs (AMD EPYC, Intel Xeon).", "r²SCAN relaxation of the stack in our DFT code, 10 runs (387 atoms): 359 to 660 s each on 16 vCPUs (AMD EPYC, Intel Xeon)."]}